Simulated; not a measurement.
{"formula": "RuIr5", "space_group": "P4/mmm", "property": "Mössbauer parameters", "of": {"nucleus": "193Ir"}, "method": {"name": "r²SCAN", "program": "dft", "known_error": "These runs use's own PAW data, which differ from the ground state's."}, "notes": ["Spin–orbit coupling is left out, which can move the gradients at and beside Ir. In our tests it moved some heavy elements' by next to nothing, and Bi's in Bi₂Se₃ by over half."], "caution": "Some of these results are doubtful; see the notes after them.", "structure": {"cell": {"a": 2.709, "c": 11.511}, "sites": [["Ru", "1a", 0, 0, 0], ["Ir", "1d", 0.5, 0.5, 0.5], ["Ir", "2g", 0, 0, 0.3332], ["Ir", "2h", 0.5, 0.5, 0.164]], "relaxed_in": "r²SCAN", "starting_structure": "a calculated one from the Alexandria database"}, "values": {"sites": {"Ir1": {"isomer_shift_mm_per_s": 0.09, "quadrupole_splitting_mm_per_s": null}, "Ir2": {"isomer_shift_mm_per_s": 0.06, "quadrupole_splitting_mm_per_s": 0.21, "Vzz_1e21_V_per_m2": 1.33, "asymmetry": 0, "Vzz_axis": "along c"}, "Ir3": {"isomer_shift_mm_per_s": 0.41, "quadrupole_splitting_mm_per_s": 0}}, "mean_isomer_shift_mm_per_s": 0.21}, "ground_state": {"method": "r²SCAN", "program": "dft", "energy_above_hull_meV_per_atom": 14, "magnetic_order": "none"}, "notes_on_the_results": {"notes": ["The parameters are for atoms at rest. Velocities are for the γ ray of 73 keV. The splitting has the sign of eQVzz, for the ground level's tabulated quadrupole moment Q of +751 mb (Stone, IAEA, INDC(NDS)-0833, 2021). A site's number counts its element's sites in the structure's order.", "At Ir1 the calculation gives a quadrupole splitting of 0.00 mm/s, from Vzz = −0.021 along c and η = 0 (a coarser mesh of k-points changes it by 0.04 mm/s), with Vzz in 10²¹ V/m². The mesh changes the quadrupole splitting by more than its size, so it isn't given as a value.", "At Ir2, a coarser mesh of k-points changes the quadrupole splitting by 0.04 mm/s.", "By Löwdin's projections in the DFT code, Ir1's d orbitals hold 7.85 electrons, and dxy + dx²−y² − (dxz + dyz)/2 − dz² is 0.00, with z along the axis of Vzz; Ir2's d orbitals hold 7.86 electrons, and dxy + dx²−y² − (dxz + dyz)/2 − dz² is 0.00, with z along the axis of Vzz; Ir3's d orbitals hold 7.83 electrons. These counts move charge from anions to cations, so they compare only between sites with like neighbours, and to about 0.03 electron. A positive imbalance makes Vzz more positive, but uneven p orbitals, which aren't counted, often outweigh it.", "The isomer shift is against Ir metal, from the density at the nucleus by a straight line that is fitted to the measured shifts of 7 sites. So few sites make the known error itself unsure, and five of them are complex ions, which we calculated in salts of our own choice.", "The remaining notes are on the crystal's structure and ground state.", "The crystal lies 14 meV per atom above another structure of this formula, one from Alexandria in space group Cmmm."]}, "run_times": {"this_property": ["r²SCAN single point with electric field gradients (6 atoms, 4,410 k-points): 96 s on 4 vCPUs (Intel Xeon).", "r²SCAN single point with electric field gradients on a coarser k-mesh as a check (6 atoms, 2,312 k-points): 58 s on 4 vCPUs (Intel Xeon).", "r²SCAN single point (6 atoms, 972 k-points): 18 s on 4 vCPUs (AMD EPYC).", "Together these used 11 vCPU-minutes."]}}